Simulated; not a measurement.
{"formula": "Ga7AlAs8", "space_group": "F-43m", "property": "a dopant's or impurity's charge states, levels and formation energy", "of": {"defect": "B on As's site", "site": ["As", "16e", 0.875, 0.875, 0.875]}, "series": ["Guests on As's site in Ga7AlAs8 (F-43m)", "B on As's site in different crystals"], "results": {"r²SCAN": {"method": {"name": "r²SCAN supercell at one k-point, searched from several starting structures in PBEsol, corrected for its size, and set against HSE06's band edges, with the energies of the states that are stable or nearly so from a larger supercell of 128 atoms at four k-points", "program": "VASP 6.6.1 for the supercells and the alignment of the band edges, and our DFT code for the host's permittivities, gap in HSE06 and competing phases, with our own scripts for the search, the relaxations and the size correction", "known_error": "As it's run here, against 16 measured levels of s and p elements on a site (12 in Si or Ge), this method was 0.09 eV off on average, or 7% of the gap (34% at worst), where guessing mid-gap is 31% off. That passed our mark. It gave no value for 2 more. The tests of the method as it's run here weren't blind: the calculation, and our rules for which values count, were refined after results on those cases had been seen, though nothing was fitted to them. Formation energies were checked only for 8 interstitial 3d metals in Si, and were 0.43 eV (16%) from measured ones on average, and mostly too low.", "formation_energies": "They are VASP's, all lowered by 0.03 eV, which is our DFT code's difference from it on single points at a charge of −2, each with its own elements. That is because VASP's PAW files here are lighter."}, "values": {"host_band_gap_in_HSE06_eV": 1.48, "stable_charges": [0, -2], "further_charges_may_be_stable": true, "transition_levels": [{"charges": "0/-2", "above_valence_band_eV": 0.24, "below_conduction_band_eV": 1.25}], "formation_energy_with_fermi_level_at_valence_band_top_eV": {"0": 2.56, "-2": 3.03}, "formation_energy_with_fermi_level_in_mid_gap_eV": 1.55, "growth_for_these_energies": {"favours_the_defect": "most", "chemical_potentials_from_elements_at_0_K_eV": {"B": -0.09, "As": -0.9}, "in_equilibrium_with": ["elemental Ga", "solid B₆As from the Materials Project", "solid GaAs from the Materials Project"]}}, "bader_charges": {"method": "Bader's partition of r²SCAN's density in our DFT code, on VASP's structures and spins, in units of e. They are usually much smaller than formal charges.", "by_the_cell's_charge": {"0": {"guest": -0.67, "atom_that_it_replaces": -0.77, "nearest_neighbours": [{"element": "Ga", "count": 4, "mean_charge": 0.7, "in_the_perfect_crystal": 0.77}]}, "−2": {"guest": -0.71, "atom_that_it_replaces": -0.77, "nearest_neighbours": [{"element": "Ga", "count": 4, "mean_charge": 0.69, "in_the_perfect_crystal": 0.77}]}}}, "second_code": {"method": "Our DFT code repeated the stable states in r²SCAN as single points on VASP's structures and spins, with its own PAW files and its own energies of the elements. It then searched each for a lower electronic state, with the spin free and the atoms held. The structures, the band edges, any change in a larger supercell and any hydrogen-like estimate are taken from the first calculation, so those aren't checked.", "levels_above_valence_band": {"(0/−2)": {"VASP_eV": 0.24, "dft_eV": 0.23, "difference_as_percent_of_the_gap": -0.3}}, "formation_energy_from_the_elements_in_mid_gap": {"VASP_eV": 2.39, "dft_eV": 2.36, "difference_as_percent": -1.1}, "search_by_charge": {"0": "It found no state more than 0.05 eV lower.", "−2": "It found no state more than 0.05 eV lower."}}}, "HSE06": {"method": {"name": "HSE06 supercell at one k-point, with the atoms relaxed from where r²SCAN left them after a search in PBEsol, and corrected for its size, with r²SCAN's changes of energy in a larger supercell of 128 atoms at four k-points", "program": "Our DFT code, after the semilocal runs in VASP 6.6.1, with our own scripts for the search, the relaxations and the size correction", "known_error": "As it's run here, against 18 measured levels of s and p elements on a site (13 in Si or Ge), this method was 0.08 eV off on average, or 9% of the gap (36% at worst), and mostly too high, where guessing mid-gap is 32% off. That passed our mark. The tests of the method as it's run here weren't blind: the calculation, and our rules for which values count, were refined after results on those cases had been seen, though nothing was fitted to them."}, "values": {"host_band_gap_eV": 1.48, "stable_charges": null, "transition_levels": [{"charges": "0/-2", "above_valence_band_eV": null, "below_conduction_band_eV": null}]}}, "DD-RSH-CAM": {"method": {"name": "DD-RSH-CAM supercell at one k-point, with the atoms relaxed from where r²SCAN left them after a search in PBEsol, and corrected for its size, with r²SCAN's changes of energy in a larger supercell of 128 atoms at four k-points", "program": "Our DFT code, after the semilocal runs in VASP 6.6.1, with our own scripts for the search, the relaxations and the size correction", "known_error": "As it's run here, against 16 measured levels of s and p elements on a site (13 in Si or Ge), this method was 0.10 eV off on average, or 10% of the gap (42% at worst), and mostly too high, where guessing mid-gap is 31% off. That passed our mark. It gave no value for 2 more. The tests of the method as it's run here weren't blind: the calculation, and our rules for which values count, were refined after results on those cases had been seen, though nothing was fitted to them."}, "values": {"host_band_gap_eV": 1.71, "stable_charges": null, "transition_levels": [{"charges": "0/-2", "above_valence_band_eV": null, "below_conduction_band_eV": null}]}}}, "agreement": "This defect has settled charges or levels only in r²SCAN, so no other functional confirms them.", "formation_energy_from_the_elements_in_mid_gap": {"about": "The guest comes from its element at 0 K, and any atom that it replaces returns to its own, so no compound limits their chemical potentials. The Fermi level is in the middle of HSE06's gap, and each method has its own lowest charge there. The elements have r²SCAN's structures and magnetic orders in each method, but for weak moments and moves worth under 0.05 eV, and any change that r²SCAN found in a larger supercell is added in each. Unless it's noted otherwise, the r²SCAN and rev-vdW-DF2 values are VASP's, shifted by our DFT code's difference from it on single points in r²SCAN. The HSE06 value comes from the same code and supercells as its levels, with no dispersion forces. The rev-vdW-DF2 value comes from single points in VASP on r²SCAN's structures and spins, at each charge within 0.5 eV of the lowest in r²SCAN. HSE06's and rev-vdW-DF2's formation energies haven't been checked against measurements.", "r²SCAN": {"program": "VASP, shifted towards our DFT code", "charge": -2, "energy_eV": 2.36}, "HSE06": {"no_value": "It isn't settled in this method."}, "rev-vdW-DF2": {"program": "VASP, shifted towards our DFT code", "charge": -2, "energy_eV": 1.91}, "agreement": {"on_the_sign": "they agree", "spread_eV": 0.45, "spread_as_percent_of_the_mean_size": 21}}, "explaining_quantities": {"about": "These are for the first supercell, and the charges that came out stable, except those whose energy is only an estimate. Each functional relaxes from the last one's structure, and stops once it's predicted to gain under 8 meV more (16 in r²SCAN, after its first step), so distances may be a few hundredths of an Å off its own minimum, or still the last one's. One k-point can split bonds that should be equal, by as much as 6% for a soft centre in a narrow gap, and so a splitting of that size doesn't show a real distortion. A guest's move off its site may be false too. Orbitals are Kohn–Sham ones at the supercell's one k-point, which misses the band edges, and count from that functional's own valence-band top with no correction for the cell's charge, so they aren't transition levels. The nearest atoms needn't all be bonded.", "host_band_edges_on_r²SCAN's_structure_with_the_mean_potentials_aligned": {"r²SCAN": {"valence_band_top_eV": 0.0, "conduction_band_bottom_eV": 1.06}, "HSE06": {"valence_band_top_eV": -0.17, "conduction_band_bottom_eV": 1.31}}, "host_static_permittivity_in_r²SCAN_principal_values": [13.1, 13.1, 13.1], "r²SCAN": {"moments_and_shares": "within VASP's atomic spheres", "nearest_atoms_of_the_replaced_atom_Å": {"Ga": [2.46, 2.45, 2.46, 2.46]}, "by_charge": {"0": {"nearest_atoms_Å": {"Ga": [2.05, 2.08, 2.1, 2.26]}, "guest_off_its_site_Å": 0.09, "largest_move_of_a_host_atom_Å": 0.38, "the_cell's_moment_μB": 0, "highest_filled_orbital": {"eV": -0.06, "percent_on_the_guest": 5}, "lowest_empty_orbital": {"eV": 0.07, "percent_on_the_guest": 7}}, "-2": {"no_atom_moved_in_this_functional": true, "nearest_atoms_Å": {"Ga": [2.08, 2.08, 2.09, 2.1]}, "guest_off_its_site_Å": 0.03, "largest_move_of_a_host_atom_Å": 0.39, "the_cell's_moment_μB": 0, "highest_filled_orbital": {"eV": 0.0, "percent_on_the_guest": 6}, "lowest_empty_orbital": {"eV": 1.65, "percent_on_the_guest": 1}}}}, "HSE06": {"moments_and_shares": "Hirshfeld's and Voronoi's, in our DFT code", "nearest_atoms_of_the_replaced_atom_Å": {"Ga": [2.46, 2.45, 2.46, 2.46]}, "by_charge": {"0": {"is_settled": false, "nearest_atoms_Å": {"Ga": [2.08, 2.09, 2.12, 2.24]}, "guest_off_its_site_Å": 0.08, "largest_move_of_a_host_atom_Å": 0.36, "the_cell's_moment_μB": 0, "highest_filled_orbital": {"eV": -0.09, "percent_on_the_guest": 5}, "lowest_empty_orbital": {"eV": 0.22, "percent_on_the_guest": 10}}, "-2": {"is_settled": false, "nearest_atoms_Å": {"Ga": [2.09, 2.09, 2.09, 2.1]}, "guest_off_its_site_Å": 0.03, "largest_move_of_a_host_atom_Å": 0.39, "the_cell's_moment_μB": 0, "highest_filled_orbital": {"eV": -0.02, "percent_on_the_guest": 7}, "lowest_empty_orbital": {"eV": 2.07, "percent_on_the_guest": 1}}}}, "DD-RSH-CAM": {"moments_and_shares": "Hirshfeld's and Voronoi's, in our DFT code", "nearest_atoms_of_the_replaced_atom_Å": {"Ga": [2.46, 2.46, 2.46, 2.46]}, "by_charge": {"0": {"is_settled": false, "nearest_atoms_Å": {"Ga": [2.08, 2.09, 2.12, 2.23]}, "guest_off_its_site_Å": 0.08, "largest_move_of_a_host_atom_Å": 0.35, "the_cell's_moment_μB": 0, "highest_filled_orbital": {"eV": -0.08, "percent_on_the_guest": 6}, "lowest_empty_orbital": {"eV": 0.35, "percent_on_the_guest": 11}}, "-2": {"is_settled": false, "no_atom_moved_in_this_functional": true, "nearest_atoms_Å": {"Ga": [2.08, 2.08, 2.09, 2.1]}, "guest_off_its_site_Å": 0.03, "largest_move_of_a_host_atom_Å": 0.39, "the_cell's_moment_μB": 0, "highest_filled_orbital": {"eV": -0.01, "percent_on_the_guest": 8}, "lowest_empty_orbital": {"eV": 2.19, "percent_on_the_guest": 1}}}}}, "structure": {"host": {"relaxed_in": "r²SCAN", "relaxed_by": "our DFT code", "cell": {"a": 11.34}, "sites": [["Ga", "4a", 0, 0, 0], ["Ga", "24g", 0.0002, 0.25, 0.25], ["Al", "4b", 0.5, 0.5, 0.5], ["As", "16e", 0.3751, 0.3751, 0.3751], ["As", "16e", 0.875, 0.875, 0.875]], "starting_structure": "an ordered model of a disordered alloy, made by putting other elements into a structure from the Materials Project or the Crystallography Open Database and relaxing it with the learned potential PET-OMat"}, "defect_in_r²SCAN": {"supercell_vectors_Å": [[0.0, 11.34, 0.0], [-11.34, 0.0, 0.0], [0.0, 0.0, 11.34]], "the_16_nearest_atoms_from_the_guest_by_charge_Å": {"0": [["Ga", -1.23, -1.15, 1.17], ["Ga", 1.13, -1.16, -1.3], ["Ga", 1.11, 1.35, 1.17], ["Ga", -1.32, 1.33, -1.27], ["As", 2.73, 0.07, 2.75], ["As", 2.73, -2.77, -0.06], ["As", -0.07, -2.74, 2.76], ["As", -2.83, -2.73, -0.03], ["As", -2.82, 0.04, 2.75], ["As", 2.73, 0.02, -2.84], ["As", 2.74, 2.85, -0.01], ["As", -0.03, -2.75, -2.85], ["As", -0.07, 2.83, -2.81], ["As", -0.04, 2.87, 2.77], ["As", -2.84, 0.06, -2.82], ["As", -2.87, 2.84, -0.02]], "-2": [["Ga", 1.18, 1.18, 1.24], ["Ga", 1.19, -1.24, -1.18], ["Ga", -1.25, 1.19, -1.18], ["Ga", -1.21, -1.21, 1.21], ["As", 2.76, 2.76, 0.07], ["As", -0.06, 2.76, -2.76], ["As", 2.77, -0.07, -2.76], ["As", 0.01, -2.81, -2.77], ["As", -2.81, 0.01, -2.77], ["As", 2.77, -2.82, 0.0], ["As", -2.82, 2.77, 0.0], ["As", 2.78, 0.01, 2.81], ["As", 0.01, 2.78, 2.81], ["As", -2.8, -0.04, 2.8], ["As", -0.04, -2.8, 2.8], ["As", -2.8, -2.8, 0.05]]}}}, "notes": {"on all the methods": ["Charges from 0 to −2 were calculated, in a supercell of 64 atoms whose images lie 11.3 Å apart. There, at one mean-value k-point, away from Γ, VASP relaxed 43 defect structures with PBEsol, and then, with r²SCAN, the best at each charge that the defect held. A relaxation stops, often at its first step in the second functional, once it is predicted to gain under 4 meV more in the first or 8 meV in the second (16 after its first step), and that gain is counted. One that runs out of steps may have up to 50 meV left. The size correction (after Kumagai and Oba) uses a static permittivity of 13.1. Of the structures in PBEsol, 16 began from random distortions on the reported site, at charges of 0 and −2, and twelve of these came to no usable end. Where PBEsol left other forms near the best there, the lowest few were relaxed in r²SCAN too. Last, one in PBEsol began from the best structure of a nearby charge. That stage found no clearly lower state that is counted. Each of two sites of As had its own search through the charges. The numbers here are for the site As2, on which the defect costs least in r²SCAN, to within 0.05 eV, at a charge of 0.", "No run was made at a positive charge, since the search stops where PBEsol shows no level of the defect's own for more holes, so such a state isn't ruled out.", "The levels on the other site are only for information, and are from r²SCAN's energies in the first supercell, counted from HSE06's valence-band top. On As1 it costs 0.10 eV more in mid-gap, and has (0/−1) shallow, about 0.036 eV from the valence-band top by a hydrogen-like model; (−1/−2) shallow, about 0.14 eV from the valence-band top by a hydrogen-like model.", "Only the nearest neighbours are listed, so longer bonds may be left out.", "An element's sites are numbered in the order in which the structure lists them.", "Every value leaves out spin–orbit coupling, which in r²SCAN narrows the host's gap by 0.10 eV (10%).", "The host was relaxed with its symmetry kept. On a coarser k-mesh that both codes took, VASP's gap with the supercell's PAW files differs from our DFT code's in HSE06 by −0.015 eV (−1.0%), and in DD-RSH-CAM by −0.066 eV (−3.8%). The conduction-band bottom is set by our DFT code's gap, so depths below it from VASP's cells would change by as much against VASP's own.", "DD-RSH-CAM's share of exact exchange comes from the electronic permittivity in r²SCAN, and wasn't made self-consistent. Fitted to the screening in the random-phase approximation on r²SCAN's bands, its inverse range is 1.20 Å⁻¹.", "The search can still miss a lower structure. In 91 settled defects of a random sample, twelve further random starting structures at each charge that they held lowered the least energy at some Fermi level by over 0.1 eV in 11, in r²SCAN's first supercell. The median of those falls was 0.4 eV (17% of the gap), and the largest 1.9 eV. Counting unstable charges too, 27 of 424 states fell by over 0.1 eV. This record's values include no such further random structures.", "To scale any error here, 0.1 eV is 6.7% of this crystal's gap in HSE06. The tests and other runs of ours that the methods' notes cite mostly used earlier builds of the programs."], "on r²SCAN": ["Aligned by the mean electrostatic potential, HSE06's valence-band top lies 0.17 eV below r²SCAN's, and its conduction-band bottom 0.25 eV above r²SCAN's, whose gap is 1.06 eV with the supercell's settings. Unless it is said below, a deep level stays put while those edges move, so its depth changes by that edge's shift.", "With r²SCAN, VASP also relaxed the states that are stable or nearly so in a larger supercell, of 128 atoms whose images lie 16.0 Å apart, and corrected them likewise. That changed their energies by −0.17 eV at 0 and −0.03 eV at −2. In that cell they and the perfect crystal were last relaxed with four k-points in place of one, which by itself changed their energies by up to 0.01 eV, except that a state with a trapped or a widely spread carrier kept one, and takes that change from a state without it. The results include those changes, while the structures are the first cell's. Any other charge takes the change of the nearest one that was repeated. Counting from the valence-band top, the first cell alone gave (0/−2) at 0.17 eV.", "The level (0/−2) takes more than one electron at once, but there the charge −1 lies 0.10 eV higher by a hydrogen-like estimate, so near that a negative U isn't shown. At a charge of 0 the hole has a wide orbital made of the band's own states, so that hole's energy is counted from the valence-band top, and moves with it from r²SCAN to HSE06.", "At a charge of −2, it has 4 Ga at 2.09 Å, where As had 4 Ga at 2.46 Å. At a charge of 0, it has 4 Ga at 2.05 to 2.26 Å, where As had 4 Ga at 2.46 Å.", "These energies put the crystal 2 meV per atom above its competing phases of other formulas, which is within the functional's error, so it is taken as level with them, which narrows the chemical potentials' range or fixes them.", "The chemical potentials rest on energies at 0 K in r²SCAN, by our DFT code, of the elements, the host and any competing phases, each relaxed within its symmetry and searched for lower magnetic states in small cells. Those phases were picked from lists of known and predicted crystals by earlier calculations and learned potentials' estimates, so one may have been missed. Unmeasured cells that seem to be only the host with a little of the guest weren't counted."], "on HSE06": ["Our DFT code then relaxed the perfect cell and two of the defect's structures in HSE06, on the same lattice. The perfect cell's atoms hardly moved. The valence-band top and the gap of 1.48 eV are HSE06's by our DFT code for the crystal's own cell, whose atoms were relaxed likewise, but on a k-mesh and with its symmetry kept. That hardly changed the gap.", "A carrier is widely spread in the hybrid. In so small a cell such a hole's exchange with itself and the size correction tend to make its level too deep, and it may really be shallow. The levels beside a charge of 0 aren't settled.", "At each structure's end our DFT code searched for a lower electronic state, with the net spin free. The atoms were held in that search, so it can miss a state that is lower only once they have moved. For the states that count it found none more than 0.03 eV lower.", "With r²SCAN, VASP also relaxed the states that are stable or nearly so in a larger supercell, of 128 atoms whose images lie 16.0 Å apart, and corrected them likewise. That changed their energies by −0.17 eV at 0 and −0.03 eV at −2. In that cell they and the perfect crystal were last relaxed with four k-points in place of one, which by itself changed their energies by up to 0.01 eV, except that a state with a trapped or a widely spread carrier kept one, and takes that change from a state without it. HSE06 wasn't run in that cell, and its energies at those charges are given the same changes. Any other charge takes the change of the nearest one that was repeated.", "As the Fermi level rises through the gap, the defect's charge seems to go from 0 to −2. (0/−2) isn't settled, and came out 0.31 eV above the valence-band top and 1.17 eV below the conduction-band bottom. It takes more than one electron at once (negative U), and there the charge −1 lies 0.17 eV higher by a hydrogen-like estimate. No positive state was found to be stable in the gap.", "Counting from the valence-band top, the study from r²SCAN's energies, in the same gap, has (0/−2) at 0.24 eV.", "At a charge of −2, it has 4 Ga at 2.09 Å, where As had 4 Ga at 2.46 Å. At a charge of 0, it has 4 Ga at 2.08 to 2.24 Å, where As had 4 Ga at 2.46 Å.", "The defect's own relaxation in HSE06 gained 0.04 eV at 0 and 0.00 eV at −2. At a charge of 0 a carrier has a wide orbital, which in so small a cell gains up to 0.09 eV too much by exchange with itself, so it may be bound that much less."], "on DD-RSH-CAM": ["Our DFT code then relaxed the perfect cell and two of the defect's structures in DD-RSH-CAM, on the same lattice. The perfect cell's atoms moved by up to 0.01 Å, which gained 0.00 eV, and the defect's structures were given the same moves beforehand. The valence-band top and the gap of 1.71 eV are DD-RSH-CAM's by our DFT code for the crystal's own cell, whose atoms were relaxed likewise, but on a k-mesh and with its symmetry kept. That hardly changed the gap. DD-RSH-CAM's share of exact exchange falls from 100% at short range to 9% at long range, which is the inverse of the crystal's electronic permittivity, and is half way between at 0.4 Å.", "A carrier is widely spread in the hybrid. In so small a cell such a hole's exchange with itself and the size correction tend to make its level too deep, and it may really be shallow. The levels beside a charge of 0 aren't settled.", "At each structure's end our DFT code searched for a lower electronic state, with the net spin free. The atoms were held in that search, so it can miss a state that is lower only once they have moved. For the states that count it found none more than 0.03 eV lower.", "With r²SCAN, VASP also relaxed the states that are stable or nearly so in a larger supercell, of 128 atoms whose images lie 16.0 Å apart, and corrected them likewise. That changed their energies by −0.17 eV at 0 and −0.03 eV at −2. In that cell they and the perfect crystal were last relaxed with four k-points in place of one, which by itself changed their energies by up to 0.01 eV, except that a state with a trapped or a widely spread carrier kept one, and takes that change from a state without it. DD-RSH-CAM wasn't run in that cell, and its energies at those charges are given the same changes. Any other charge takes the change of the nearest one that was repeated.", "As the Fermi level rises through the gap, the defect's charge seems to go from 0 to −2. (0/−2) isn't settled, and came out 0.39 eV above the valence-band top and 1.32 eV below the conduction-band bottom. It takes more than one electron at once (negative U), and there the charge −1 lies 0.25 eV higher by a hydrogen-like estimate. No positive state was found to be stable in the gap.", "Counting from the valence-band top, the study from r²SCAN's energies, in HSE06's gap of 1.5 eV, has (0/−2) at 0.24 eV. That puts (0/−2) 1.25 eV below HSE06's conduction-band bottom.", "At a charge of −2, it has 4 Ga at 2.09 Å, where As had 4 Ga at 2.46 Å. At a charge of 0, it has 4 Ga at 2.08 to 2.23 Å, where As had 4 Ga at 2.46 Å.", "The defect's own relaxation in DD-RSH-CAM gained 0.04 eV at 0 and 0.00 eV at −2. At a charge of 0 a carrier has a wide orbital, which in so small a cell gains up to 0.15 eV too much by exchange with itself, so it may be bound that much less."]}, "run_times": ["HSE06 single point, with a search for lower states, in our DFT code (64 atoms): 850 s on 8 vCPUs (Intel Xeon).", "HSE06 relaxation, with a search for lower states, in our DFT code, 3 runs (64 atoms): 120 to 391 s each on 8 vCPUs (AMD EPYC, Intel Xeon).", "HSE06 band edges of the host in our DFT code, 2 runs (16 atoms): 17 to 40 s each on 16 vCPUs (AMD EPYC, Intel Xeon).", "HSE06 relaxation of the host's own cell in our DFT code (16 atoms): 37 s on 16 vCPUs (Intel Xeon).", "DD-RSH-CAM single point, with a search for lower states, in our DFT code (64 atoms): 382 s on 8 vCPUs (AMD EPYC).", "DD-RSH-CAM relaxation, with a search for lower states, in our DFT code, 3 runs (64 atoms): 294 to 1,048 s each on 8 vCPUs (AMD EPYC, Intel Xeon).", "DD-RSH-CAM band edges of the host in our DFT code (16 atoms): 20 s on 16 vCPUs (AMD EPYC).", "DD-RSH-CAM relaxation of the host's own cell in our DFT code (16 atoms): 61 s on 8 vCPUs (AMD EPYC).", "DD-RSH-CAM band edges of the host in our DFT code (16 atoms): 48 s on 8 vCPUs (AMD EPYC).", "HSE06 single point of a reference in our DFT code, 2 runs (2 to 12 atoms): 18 to 28 s each on 8 vCPUs (AMD EPYC).", "r²SCAN single point, with a search for lower states, in our DFT code, 3 runs (64 atoms): 48 to 105 s each on 8 vCPUs (AMD EPYC, Intel Xeon).", "r²SCAN single point of a reference in our DFT code, 2 runs (2 to 12 atoms): 3 to 5 s each on 8 vCPUs (AMD EPYC)."]}